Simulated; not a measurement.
{"formula": "LiIO3", "space_group": "Pna2_1", "property": "dielectric response", "method": {"name": "r²SCAN perturbation theory, at 0 K", "program": "dft", "known_error": "In our tests against measurements, in r²SCAN, electronic permittivities of main-group and closed-shell compounds were typically 4% too high (65 crystals), and static ones under 20 were 4% off (85, mostly measured at room temperature)."}, "notes": ["The indices and the reflectance, at normal incidence, hold well below the gap and above the vibrations, and the polarisability is by Clausius and Mossotti's relation. A single permittivity is a mean over directions, and the single index and the reflectance follow from the mean electronic permittivity. The principal indices are listed lowest first, and the birefringence is their spread.", "Tensors have x along a and y in the plane of a and b, and a Born tensor is that of the atom at its site's listed position, with a row for each direction of the field. An element's sites are numbered in the structure's order.", "The listed frequencies are harmonic, at Γ and transverse, with each degenerate set given once. Stability away from Γ wasn't calculated.", "The static permittivity is for a cell that keeps its shape, so it leaves out any part from a piezoelectric strain.", "The values leave out spin–orbit coupling.", "The remaining notes are on the crystal's structure and ground state.", "The gap in r²SCAN is typically 20 to 30% too narrow, by our tests."], "caution": "Some of these results are doubtful; see the notes after them.", "values": {"static_permittivity": 6.47, "electronic_permittivity": 3.17, "ionic_permittivity": 3.3, "refractive_index": 1.78, "principal_refractive_indices": [1.698, 1.811, 1.83], "birefringence": 0.132, "reflectance_below_the_gap": 0.079, "electronic_polarisability_Å3_per_formula_unit": 7.14, "static_permittivity_tensor": [[7.43, 0, 0], [0, 7.12, 0], [0, 0, 4.87]], "electronic_permittivity_tensor": [[3.28, 0, 0], [0, 3.35, 0], [0, 0, 2.88]], "born_charges_e": [{"site": "Li", "mean": 1.26, "tensor": [[1.45, 0.04, -0.09], [-0.18, 1.28, -0.16], [0.01, 0, 1.07]]}, {"site": "I", "mean": 3.13, "tensor": [[3.27, 0.05, 0.06], [-0.28, 3.56, 0.24], [-0.17, 0, 2.58]]}, {"site": "O1", "mean": -1.46, "tensor": [[-1.56, -0.53, 0.49], [-0.44, -1.64, 0.49], [0.18, 0.12, -1.18]]}, {"site": "O2", "mean": -1.49, "tensor": [[-1.16, 0.19, 0.17], [0.3, -2.05, -0.89], [-0.09, -0.29, -1.27]]}, {"site": "O3", "mean": -1.45, "tensor": [[-2.0, -0.24, 0.71], [-0.19, -1.15, 0.05], [0.1, 0.04, -1.19]]}], "infrared_active_frequencies_cm-1": [50, 57, 67, 75, 98, 123, 128, 132, 159, 176, 181, 192, 202, 235, 255, 268, 293, 295, 303, 310, 329, 330, 332, 345, 353, 369, 384, 395, 423, 434, 455, 479, 496, 757, 767, 769, 774, 790, 796, 814, 820, 833], "permittivity_that_each_adds": [0.01, 0.12, 0.01, 0.0, 0.0, 0.14, 0.03, 0.12, 0.01, 0.09, 0.1, 0.02, 0.01, 0.02, 0.01, 0.04, 0.03, 0.17, 0.1, 0.03, 0.32, 0.15, 0.0, 0.3, 0.3, 0.05, 0.1, 0.24, 0.11, 0.21, 0.0, 0.03, 0.0, 0.0, 0.01, 0.17, 0.11, 0.06, 0.01, 0.01, 0.03, 0.01], "other_optical_frequencies_cm-1": [24, 72, 101, 132, 165, 211, 277, 315, 325, 357, 394, 444, 767, 819, 860], "highest_polar_longitudinal_frequency_cm-1": 860}, "measured": ["Measured on LiIO3 (P63): electronic permittivity 3.61 (in the basal plane, measured optical dielectric tensor).", "Measured on LiIO3 (P63): electronic permittivity 3.06 (along c, measured optical dielectric tensor).", "Measured on LiIO3 (P63): highest zone-centre phonon 848 cm⁻¹ (single crystal, E1 polar mode, Raman).", "Measured on LiIO3 (P63): refractive index 1.86 (single crystal).", "Measured on LiIO3 (hexagonal, P63): refractive index 1.883 (at 633 nm).", "Measured on LiIO3 (α, P63): size of the birefringence 0.15 (single crystal, approximate, no - ne).", "Measured on LiIO3 (α, P63): size of the birefringence 0.1406 (single crystal, at 1060 nm).", "Measured on LiIO3 (P63): static permittivity 6.6 (for longitudinal-wave transducer element)."], "structure": {"cell": {"a": 9.383, "b": 5.813, "c": 5.224}, "sites": [["Li", "4a", 0.0182, 0.0813, 0], ["I", "4a", 0.1808, 0.5727, 0.0411], ["O", "4a", 0.0763, 0.3515, 0.1978], ["O", "4a", 0.1225, 0.8249, 0.2139], ["O", "4a", 0.1522, 0.0274, 0.7043]], "relaxed_in": "r²SCAN", "starting_structure": "a calculated one from the Materials Project"}, "ground_state": {"method": "r²SCAN", "program": "dft", "energy_above_hull_meV_per_atom": 0, "magnetic_order": "none"}, "notes_on_the_results": {"notes": ["Of the 3.30 that the ions add to the mean permittivity, 0.32 comes from the vibration at 329 cm⁻¹ (kinetic energy 79% O and 16% Li), 0.30 from that at 345 cm⁻¹ (65% Li and 31% O) and 0.30 from that at 353 cm⁻¹ (64% Li and 28% O). The lowest vibration that adds 0.1 or more is at 57 cm⁻¹ (70% I and 30% O), and adds 0.12. The polar vibrations' mean frequency, weighted by what each adds and taken over inverse squares, is 200 cm⁻¹. That leaves out those under 57 cm⁻¹, which together add only 0.01.", "The lowest optical vibration's kinetic energy is 94% O, and the highest one's 88% O and 12% I.", "The lowest vibration at Γ, at 24 cm⁻¹, is too near zero to tell whether the crystal would distort."]}, "run_times": {"this_property": ["r²SCAN DFPT Γ-point phonons, permittivity and Born charges with their ground state (20 atoms, 36 k-points, further k-points of its own for the field's response): 62 s on 16 vCPUs (Intel Xeon)."]}}